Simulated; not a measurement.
{"formula": "Na2SiO3", "space_group": "Cmc2_1", "property": "relaxed structure and ground state", "method": {"name": "rev-vdW-DF2", "program": "VASP 6.6.1", "in_general": "The crystal is relaxed with density functional theory in VASP, a plane-wave PAW code, using rev-vdW-DF2, a nonlocal van der Waals functional, with spin. DFT starts from a learned potential's guess (PET-MAD or PET-OMat) where that lies near the starting structure, and from the starting structure too where the guess goes far. A few collinear magnetic orders are tried wherever a moment survives, and the relaxation keeps the starting symmetry unless such an order lowers it. All this is at 0 K, for perfectly ordered crystals, without zero-point energy, spin–orbit coupling or a Hubbard U. VASP gives the energies, forces and stresses, and our own optimiser moves the atoms and the cell, with the stress corrected for the finite cutoff."}, "values": {"volume_Å3_per_atom": 12.98, "density_g_per_cm3": 2.6, "formation_energy_eV_per_atom": -2.457, "band_gap_eV": 3.89, "least_direct_gap_eV": 4.19, "magnetic_order": "none"}, "structure": {"cell": {"a": 10.574, "b": 6.1, "c": 4.831}, "sites": [["Na", "8b", 0.1654, 0.1614, 0], ["Si", "4a", 0, 0.3418, 0.4627], ["O", "4a", 0, 0.4125, 0.1226], ["O", "8b", 0.1303, 0.2115, 0.5194]], "relaxed_in": "rev-vdW-DF2", "starting_structure": "a measured one from the Crystallography Open Database", "before_relaxation": {"space_group": "Cmc2_1", "cell": {"a": 10.43, "b": 6.02, "c": 4.81}, "sites": [["Na", "8b", 0.166, 0.161, 0], ["Si", "4a", 0, 0.334, 0.437], ["O", "4a", 0, 0.423, 0.105], ["O", "8b", 0.13, 0.214, 0.5]]}}, "measured": ["Measured at an unlisted temperature: a = 10.430 Å, b = 6.020 Å and c = 4.810 Å (Grund and Pizy, Acta Crystallographica 5, 837, 1952; COD 2310858). The relaxed volume is 3.2% larger. In the measured cell, the relaxed fractional coordinates put every atom within 0.08 Å of its measured place."], "notes_on_the_results": {"notes": ["Relaxed Na₂SiO₃: space group Cmc2_1, 12 atoms in the primitive cell, 12.98 Å³ per atom, 2.60 g/cm³", "Neighbours: Na has 5 O at 2.30 to 2.56 Å [distorted NaO₅ trigonal bipyramid]. Si has 4 O (2 at 1.61, 1 at 1.69 and 1 at 1.70 Å) [SiO₄ tetrahedron, angles 103 to 117°]. O1 has 2 Si at 1.69 and 1.70 Å (132° apart) and 2 Na at 2.40 Å. O2 has 1 Si at 1.61 Å and 4 Na at 2.30 to 2.56 Å. The shortest Na–Si distance is 3.04 Å, Si–Si 3.09 Å and Na–Na 3.12 Å.", "Formation energy: −2.457 eV per atom, from bcc Na (space group Im-3m), Si (space group Fd-3m) and O₂ molecules.", "Magnetism: no moments survive from a start with parallel spins.", "Band gap (rev-vdW-DF2): 3.89 eV, indirect, from the zone-boundary point k = (0, 0, 0.5) to Γ. The least direct gap is 4.19 eV, at Γ. Here k is in the reciprocal axes of the conventional cell."]}, "run_times": {"this_calculation": ["VASP, rev-vdW-DF2 single point, 2 runs (12 atoms): 49 s (36 k-points, spin-polarised, light settings) and 1.7 min (120 k-points) on 16 vCPUs (AMD EPYC).", "The learned potential PET-OMat, finite-difference Hessian to precondition DFT's relaxation (12 atoms): 17 s on 4 vCPUs (AMD EPYC).", "VASP, rev-vdW-DF2 relaxation (12 atoms, 36 k-points, 3 steps): 95 s on 16 vCPUs (AMD EPYC).", "VASP, rev-vdW-DF2 single point with band energies (12 atoms, 75 k-points, bands at 100 k-points): 81 s on 16 vCPUs (AMD EPYC).", "Together these used 88 vCPU-minutes."]}}